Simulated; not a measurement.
{"formula": "Zr4Cu3Ga", "space_group": "Pmm2", "property": "magnetic moments under pressure", "method": {"name": "r²SCAN, from cells of slightly less and more volume with the shape and atoms relaxed, at 0 K", "program": "dft", "known_error": "In our tests of r²SCAN on three strongly magnetic metals, the net moment's fall with pressure was within 12% of the measured one in two of them, but three times too small in YFe₂, and in 29 crystals whose d ln m/d ln V was 1 or more, another meta-GGA found no magnetic order in half, and typically differed by a factor of two in the rest."}, "caution": "The crystal's structure or ground state is in some doubt; see the notes after the results.", "structure": {"cell": {"a": 3.358, "b": 4.088, "c": 10.439}, "sites": [["Zr", "1a", 0, 0, 0], ["Zr", "1b", 0, 0.5, 0.315], ["Zr", "1c", 0.5, 0, 0.5085], ["Zr", "1d", 0.5, 0.5, 0.8045], ["Cu", "1a", 0, 0, 0.7268], ["Cu", "1b", 0, 0.5, 0.5864], ["Cu", "1c", 0.5, 0, 0.2293], ["Ga", "1d", 0.5, 0.5, 0.086]], "relaxed_in": "r²SCAN", "starting_structure": "a calculated one from the Alexandria database"}, "values": {"log_moment_slope_with_log_volume": 3.61, "hydrostatic_bulk_modulus_GPa": 122}, "ground_state": {"method": "r²SCAN", "program": "dft", "energy_above_hull_meV_per_atom": 55, "magnetic_order": "ferromagnetic", "kind_of_order_is_decided_in_this_method": false}, "notes_on_the_results": {"notes": ["With 2% less and more volume (steps of 0.02 in ln V), and the shape and atoms relaxed, in the same magnetic order, the pressure changes by +2.53 and −2.35 GPa, which is a bulk modulus of 122 GPa. Each 1% of volume changes a by 0.50%, b by 0.24% and c by 0.26%.", "The integral of the spin density's size, which is 0.09 μB per atom, changes by −8.33% when squeezed and by +6.10% when stretched, so d ln m/d ln V is 3.61. The net moment changes by −0.022 and +0.024 μB per formula unit.", "The remaining notes are on the crystal's structure and ground state.", "The magnetic order is undecided, since the lowest states are too close to rank with confidence. DFT often gives a metal weak moments that the real one lacks, so this one's may not be real."]}, "run_times": {"this_property": ["r²SCAN relaxation in a fixed cell, 6 runs (8 atoms, 594 k-points, spin-polarised): from 40 s (1 step) to 2.7 min (4 steps) on 16 vCPUs, summing to 7.5 min."]}}